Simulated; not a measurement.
{"material": "ErAu₂ on 4H-SiC(0001)", "family": "contacts to silicon carbide", "design": {"semiconductor": "4H-SiC", "face": "(0001)", "contact": "ErAu2"}, "name": "ErAu₂ on 4H-SiC(0001)", "semiconductor": "4H-SiC", "semiconductor_face": "(0001)", "contact": "ErAu2", "contact_structure": "relaxed from COD 1510393", "contact_space_group": "I4/mmm", "spin": "none, so any magnetic order is left out", "terminating_element": null, "segregated_element": null, "method": "Periodic cells of alternating semiconductor and contact, each with two interfaces and its own orientation of the contact, which takes the strain. The learned potential PET-MAD chose each cell's endings and arrangement. Our DFT code then relaxed all but the semiconductor's middle in r²SCAN (PAW, 480 eV). A barrier joins r²SCAN's Fermi level to the bulk's HSE06 band edges through the electrostatic potential in that middle, with spin–orbit coupling in the valence edge. It is the named face's, and the interface energy is the mean of that face's and the opposite one's. The interface energy is against the bulk semiconductor and the strained contact, whose strain energy is the learned potential's, at the chemical potentials given, which are in the middle of any range that is left free, and against the pure element for any added atoms. That with no reservoir has each cell at the potentials that favour it least, of those that the two crystals allow. A relaxation has settled once its forces are under 0.12 eV/Å and the next step promises under 0.03 eV, or once they are under 0.35 eV/Å and two steps have gained under 0.03 eV.", "check_against_measurements": {"summary": "This method failed its comparison with measurements on such contacts. Against 8 published barriers of cleanly laid or reacted contacts on bare 6H-SiC, it was 0.39 eV off (root mean square), and 0.18 eV too high on average. Seven more, on oxygen-covered 3C-SiC, were 0.71 eV too low. Over all 15, the difference between two contacts was 0.51 eV off, which is worse than the 0.41 eV of predicting none, and had the right sign in only 12 of 23 pairs that differ by 0.2 eV or more. Most compounds, and interface energies, are unchecked. The calculated gaps are 0.11 to 0.14 eV under the measured ones in Hara's thesis (Kyoto University). So these values are this method's, and aren't known to be a real contact's.", "properties": {}}, "known_limit": "Where our DFT code holds a lanthanide's 4f shell in the core, it uses pslibrary's PAW files with an added f projector. That projector was set by agreement with VASP, so a repeat in VASP isn't wholly independent.", "notes": ["on this polar face the barrier is rough, as the potential's slope in the semiconductor's middle is followed in a straight line to the face", "the 4f electrons of Er are held in the core, as for a trivalent atom", "every interface is clean and at 0 K; the search lets the outer 3 to 4 Å of each crystal mix, which for a reactive metal can take up most or all of the contact, as that may be only 11 Å thick", "the search is short and can miss the lowest arrangement, and the barriers have no image lowering or band bending", "the k-mesh is shifted to leave out the zone's centre, so states at a band's very edge aren't sampled; a negative barrier means that the Fermi level lies in the band, and its size is rough", "VASP supplied the band edges' small steps from the k-mesh to the true extrema, and the spin–orbit shift", "the learned potential was given Y in place of Er", "the search could add or remove outer atoms, so the element that meets the contact needn't be the one that usually ends this face"], "electron_barrier_eV": 1.36, "hole_barrier_eV": 1.77, "hse06_band_gap_eV": 3.14, "interface_energy_J_per_m2": 1.87, "interface_energy_with_no_reservoir_J_per_m2": 2.26, "values_are": "means over the cells", "cells_without_a_result": 0, "barrier_standard_error_eV": 0.24, "barrier_standard_error_is": "from these cells' scatter", "chemical_potentials_against_the_elements_eV": {"Si": -0.36, "C": -0.36, "Er": -1.45, "Au": -0.73}, "cells": [{"contact_face": "(001)", "contact_strains_percent": [2.2, -1.6], "area_angstrom2": 41.0, "formula": "C45Au21Er12Si45", "electron_barrier_eV": 1.6, "hole_barrier_eV": 1.54, "interface_energy_J_per_m2": 1.61, "rough_electron_barrier_at_the_opposite_face_eV": 2.03, "k_mesh": [6, 4, 1], "largest_force_eV_per_angstrom": 0.07, "relaxation_settled": true, "thickest_mixed_layer_angstrom": 0.0, "contact_atoms": 33, "contact_atoms_over_3.6_angstrom_from_the_semiconductors": 27, "structure_from_the_learned_potential": {"lattice_angstrom": [[0.0, 5.327, 0.0], [-7.689, -2.664, 0.0], [2.568, -0.743, 40.094]], "species": ["Au", "Au", "Au", "Au", "Au", "Au", "Er", "Er", "Er", "C", "C", "C", "C", "C", "Si", "Si", "Si", "Si", "Si", "C", "C", "C", "C", "C", "Si", "Si", "Si", "Si", "Si", "C", "C", "C", "C", "C", "Si", "Si", "Si", "Si", "Si", "C", "C", "C", "C", "C", "Si", "Si", "Si", "Si", "Si", "C", "C", "C", "C", "C", "Si", "Si", "Si", "Si", "Si", "C", "C", "C", "C", "C", "Si", "Si", "Si", "Si", "Si", "C", "C", "C", "C", "C", "Si", "Si", "Si", "Si", "Si", "C", "C", "C", "C", "C", "Si", "Si", "Si", "Si", "Si", "C", "C", "C", "C", "C", "Si", "Si", "Si", "Si", "Si", "Au", "Au", "Au", "Er", "Er", "Er", "Au", "Au", "Au", "Au", "Au", "Au", "Er", "Er", "Er", "Au", "Au", "Au", "Au", "Au", "Au", "Er", "Er", "Er"], "cartesian_positions_angstrom": [[-1.548, 3.878, -15.474], [-6.677, -1.537, -15.431], [-4.109, 1.126, -15.43], [-4.082, 3.747, -13.925], [-6.703, 1.086, -13.922], [-1.547, 1.308, -13.887], [-1.551, 4.003, -12.372], [-6.56, -1.611, -12.29], [-4.227, 1.048, -12.287], [-6.128, -0.038, -10.457], [-4.643, 2.626, -10.457], [-3.044, -0.001, -10.423], [-0.039, 0.001, -10.421], [-1.54, 2.722, -10.34], [-6.185, 1.734, -9.831], [-4.586, -0.93, -9.83], [-3.046, 1.798, -9.776], [-0.035, 1.798, -9.773], [-1.54, 4.489, -9.677], [-6.158, 1.765, -7.904], [-4.61, -0.899, -7.904], [-3.084, 1.776, -7.872], [-7.683, -0.888, -7.871], [-1.54, 4.452, -7.812], [-4.622, 0.876, -7.269], [-6.145, -1.787, -7.269], [-3.086, 3.55, -7.238], [-7.681, 0.887, -7.238], [-1.539, 0.905, -7.228], [-1.538, 0.894, -5.339], [-6.15, -1.78, -5.361], [-7.686, 0.888, -5.344], [-3.079, 3.551, -5.344], [-4.614, 0.884, -5.361], [-7.685, -0.888, -4.727], [-4.617, -0.889, -4.73], [-6.148, 1.775, -4.73], [-1.538, 4.44, -4.727], [-3.08, 1.775, -4.727], [-7.69, -0.888, -2.836], [-4.614, -0.888, -2.836], [-6.152, 1.776, -2.836], [-1.538, 4.44, -2.836], [-3.076, 1.776, -2.836], [-6.152, 0.0, -2.205], [-3.076, 0.0, -2.205], [-4.614, 2.664, -2.205], [0.0, 0.0, -2.205], [-1.538, 2.664, -2.205], [-6.152, 0.0, -0.312], [-3.076, 0.0, -0.312], [-4.614, 2.664, -0.312], [0.0, 0.0, -0.312], [-1.538, 2.664, -0.312], [-7.69, -0.888, 0.312], [-4.614, -0.888, 0.312], [-6.152, 1.776, 0.312], [-1.538, 4.44, 0.312], [-3.076, 1.776, 0.312], [-7.69, -0.888, 2.199], [-4.614, -0.888, 2.199], [-6.152, 1.776, 2.199], [-1.538, 4.44, 2.199], [-3.076, 1.776, 2.199], [-1.538, 0.888, 2.83], [-6.152, -1.776, 2.83], [-7.69, 0.888, 2.83], [-3.076, 3.552, 2.83], [-4.614, 0.888, 2.83], [-1.537, 0.887, 4.729], [-6.153, -1.772, 4.728], [-7.691, 0.888, 4.728], [-3.073, 3.552, 4.728], [-4.611, 0.891, 4.728], [-7.693, -0.886, 5.35], [-4.611, -0.887, 5.342], [-6.153, 1.777, 5.342], [-1.537, 4.44, 5.356], [-3.071, 1.778, 5.349], [-4.609, -0.891, 7.232], [-6.155, 1.773, 7.231], [-0.006, 1.782, 7.246], [-3.069, 1.781, 7.246], [-1.536, 4.444, 7.258], [-6.147, -0.007, 7.85], [-4.617, 2.656, 7.85], [-3.081, 0.008, 7.871], [-7.682, 2.673, 7.871], [-1.538, 2.671, 7.895], [-6.138, -0.024, 9.732], [-4.628, 2.638, 9.734], [-3.094, 0.018, 9.772], [-7.673, -2.644, 9.772], [-1.539, 2.691, 9.821], [-4.61, -0.927, 10.39], [-6.157, 1.737, 10.393], [-1.538, 4.5, 10.402], [-7.678, -0.861, 10.454], [-3.088, 1.802, 10.454], [-6.686, 0.503, 12.58], [-4.1, 3.175, 12.581], [-1.548, 0.271, 12.627], [-1.548, 3.026, 13.962], [-6.674, -2.232, 13.993], [-4.114, 0.434, 13.993], [-4.109, 3.08, 15.549], [-6.673, 0.417, 15.55], [-1.548, 0.412, 15.552], [-1.546, 3.076, 17.018], [-6.671, -2.249, 17.03], [-4.11, 0.412, 17.03], [-4.108, 3.073, 18.556], [-1.546, 0.409, 18.559], [-6.675, 0.414, 18.556], [-1.548, 3.072, 20.078], [-6.671, -2.244, 20.082], [-4.108, 0.41, 20.079], [-4.113, 3.068, 21.601], [-1.539, 0.403, 21.602], [-6.671, 0.428, 21.595], [-6.671, -2.233, 23.131], [-4.099, 0.4, 23.118], [-1.552, 3.063, 23.118]]}, "structure_relaxed_in_r2scan": {"lattice_angstrom": [[0.0, 5.327, 0.0], [-7.689, -2.664, 0.0], [2.563, -0.732, 39.867]], "species": ["Au", "Au", "Au", "Au", "Au", "Au", "Er", "Er", "Er", "C", "C", "C", "C", "C", "Si", "Si", "Si", "Si", "Si", "C", "C", "C", "C", "C", "Si", "Si", "Si", "Si", "Si", "C", "C", "C", "C", "C", "Si", "Si", "Si", "Si", "Si", "C", "C", "C", "C", "C", "Si", "Si", "Si", "Si", "Si", "C", "C", "C", "C", "C", "Si", "Si", "Si", "Si", "Si", "C", "C", "C", "C", "C", "Si", "Si", "Si", "Si", "Si", "C", "C", "C", "C", "C", "Si", "Si", "Si", "Si", "Si", "C", "C", "C", "C", "C", "Si", "Si", "Si", "Si", "Si", "C", "C", "C", "C", "C", "Si", "Si", "Si", "Si", "Si", "Au", "Au", "Au", "Er", "Er", "Er", "Au", "Au", "Au", "Au", "Au", "Au", "Er", "Er", "Er", "Au", "Au", "Au", "Au", "Au", "Au", "Er", "Er", "Er"], "cartesian_positions_angstrom": [[-1.545, 3.877, -15.397], [-6.67, -1.552, -15.341], [-4.108, 1.103, -15.341], [-4.066, 3.728, -13.865], [-6.706, 1.064, -13.862], [-1.543, 1.354, -13.802], [-1.54, 4.041, -12.348], [-6.526, -1.618, -12.235], [-4.241, 1.048, -12.237], [-6.123, -0.028, -10.464], [-4.647, 2.636, -10.464], [-3.043, -0.001, -10.435], [-0.039, -0.001, -10.436], [-1.541, 2.723, -10.356], [-6.185, 1.741, -9.822], [-4.585, -0.922, -9.822], [-3.04, 1.802, -9.783], [-0.041, 1.802, -9.785], [-1.541, 4.486, -9.682], [-6.158, 1.766, -7.902], [-4.611, -0.898, -7.902], [-3.083, 1.777, -7.882], [-7.686, -0.887, -7.882], [-1.54, 4.45, -7.824], [-4.62, 0.88, -7.269], [-6.15, -1.784, -7.27], [-3.087, 3.55, -7.243], [-7.682, 0.886, -7.243], [-1.54, 0.902, -7.236], [-1.539, 0.894, -5.344], [-6.152, -1.779, -5.361], [-7.687, 0.887, -5.348], [-3.08, 3.55, -5.347], [-4.616, 0.885, -5.361], [-7.686, -0.888, -4.728], [-4.618, -0.888, -4.731], [-6.15, 1.776, -4.731], [-1.539, 4.44, -4.729], [-3.081, 1.775, -4.728], [-7.69, -0.888, -2.836], [-4.614, -0.888, -2.836], [-6.152, 1.776, -2.836], [-1.538, 4.44, -2.836], [-3.076, 1.776, -2.836], [-6.152, 0.0, -2.205], [-3.076, 0.0, -2.205], [-4.614, 2.664, -2.205], [0.0, 0.0, -2.205], [-1.538, 2.664, -2.205], [-6.152, 0.0, -0.312], [-3.076, 0.0, -0.312], [-4.614, 2.664, -0.312], [0.0, 0.0, -0.312], [-1.538, 2.664, -0.312], [-7.69, -0.888, 0.312], [-4.614, -0.888, 0.312], [-6.152, 1.776, 0.312], [-1.538, 4.44, 0.312], [-3.076, 1.776, 0.312], [-7.69, -0.888, 2.199], [-4.614, -0.888, 2.199], [-6.152, 1.776, 2.199], [-1.538, 4.44, 2.199], [-3.076, 1.776, 2.199], [-1.538, 0.888, 2.83], [-6.152, -1.776, 2.83], [-7.69, 0.888, 2.83], [-3.076, 3.552, 2.83], [-4.614, 0.888, 2.83], [-1.538, 0.885, 4.732], [-6.153, -1.775, 4.729], [-7.692, 0.886, 4.73], [-3.072, 3.55, 4.73], [-4.611, 0.889, 4.73], [-7.694, -0.888, 5.356], [-4.61, -0.89, 5.346], [-6.154, 1.774, 5.346], [-1.537, 4.438, 5.363], [-3.07, 1.776, 5.356], [-4.607, -0.896, 7.233], [-6.157, 1.768, 7.234], [-0.006, 1.777, 7.254], [-3.069, 1.777, 7.254], [-1.537, 4.442, 7.27], [-6.144, -0.013, 7.855], [-4.62, 2.649, 7.856], [-3.084, 0.005, 7.884], [-7.68, 2.669, 7.886], [-1.537, 2.67, 7.91], [-6.131, -0.033, 9.742], [-4.634, 2.629, 9.746], [-3.093, 0.013, 9.794], [-7.672, -2.649, 9.795], [-1.537, 2.69, 9.846], [-4.604, -0.937, 10.409], [-6.164, 1.726, 10.412], [-1.538, 4.497, 10.435], [-7.671, -0.862, 10.47], [-3.091, 1.799, 10.468], [-6.704, 0.528, 12.612], [-4.086, 3.206, 12.607], [-1.548, 0.267, 12.649], [-1.549, 3.038, 14.001], [-6.671, -2.21, 13.996], [-4.116, 0.455, 13.99], [-4.116, 3.092, 15.519], [-6.669, 0.426, 15.518], [-1.549, 0.415, 15.528], [-1.546, 3.075, 17.026], [-6.676, -2.244, 17.028], [-4.109, 0.416, 17.024], [-4.111, 3.08, 18.524], [-1.547, 0.41, 18.534], [-6.673, 0.418, 18.525], [-1.549, 3.072, 19.999], [-6.671, -2.244, 20.006], [-4.11, 0.416, 19.998], [-4.117, 3.071, 21.547], [-1.539, 0.4, 21.549], [-6.671, 0.432, 21.538], [-6.67, -2.23, 23.021], [-4.097, 0.404, 23.005], [-1.559, 3.065, 23.004]]}}, {"contact_face": "(110)", "contact_strains_percent": [3.2, 2.2], "area_angstrom2": 24.6, "formula": "C24Au11Er6Si25", "electron_barrier_eV": 1.13, "hole_barrier_eV": 2.01, "interface_energy_J_per_m2": 2.14, "rough_electron_barrier_at_the_opposite_face_eV": 2.7, "k_mesh": [6, 6, 1], "largest_force_eV_per_angstrom": 0.073, "relaxation_settled": true, "thickest_mixed_layer_angstrom": 0.0, "contact_atoms": 17, "contact_atoms_over_3.6_angstrom_from_the_semiconductors": 11, "structure_from_the_learned_potential": {"lattice_angstrom": [[0.0, 5.327, 0.0], [-4.614, -2.664, 0.0], [2.118, 1.1, 36.152]], "species": ["Au", "Au", "Er", "Er", "Au", "Si", "C", "C", "C", "Si", "Si", "Si", "C", "C", "C", "Si", "Si", "Si", "C", "C", "C", "Si", "Si", "Si", "C", "C", "C", "Si", "Si", "Si", "C", "C", "C", "Si", "Si", "Si", "C", "C", "C", "Si", "Si", "Si", "C", "C", "C", "Si", "Si", "Si", "C", "C", "C", "Si", "Si", "Si", "Au", "Au", "Er", "Au", "Au", "Er", "Er", "Au", "Au", "Er", "Au", "Au"], "cartesian_positions_angstrom": [[-0.046, 1.848, -13.102], [-3.105, 1.821, -12.839], [-1.575, -0.833, -12.652], [-4.618, -0.899, -10.189], [-3.083, 1.774, -10.046], [-1.539, -0.897, -9.762], [-1.539, 4.437, -7.87], [-4.615, -0.89, -7.828], [-3.077, 1.773, -7.837], [-4.605, 0.867, -7.262], [-3.098, -1.777, -7.263], [-1.528, 0.904, -7.263], [-1.543, 0.882, -5.345], [-3.069, -1.778, -5.345], [-4.616, 0.893, -5.345], [-4.614, -0.889, -4.742], [-1.538, 4.439, -4.73], [-3.076, 1.775, -4.733], [-4.614, -0.888, -2.836], [-1.538, 4.44, -2.836], [-3.076, 1.776, -2.836], [-3.076, 0.0, -2.205], [0.0, 0.0, -2.205], [-1.538, 2.664, -2.205], [-3.076, 0.0, -0.312], [0.0, 0.0, -0.312], [-1.538, 2.664, -0.312], [-4.614, -0.888, 0.312], [-1.538, 4.44, 0.312], [-3.076, 1.776, 0.312], [-4.614, -0.888, 2.199], [-1.538, 4.44, 2.199], [-3.076, 1.776, 2.199], [-1.538, 0.888, 2.83], [-3.076, -1.776, 2.83], [-4.614, 0.888, 2.83], [-1.539, 0.891, 4.73], [-3.073, -1.774, 4.731], [-4.612, 0.886, 4.73], [-4.613, -0.892, 5.348], [-1.531, 4.444, 5.345], [-3.08, 1.779, 5.348], [-4.614, -0.895, 7.247], [-1.526, 4.447, 7.242], [-3.083, 1.782, 7.247], [-3.072, -0.002, 7.847], [-1.539, 2.67, 7.847], [-4.612, 2.666, 7.904], [-3.075, -0.011, 9.721], [-1.549, 2.674, 9.723], [-4.611, 2.667, 9.885], [-3.02, 1.727, 10.408], [-0.015, 1.851, 10.409], [-1.573, 4.422, 10.437], [-2.464, 0.325, 12.755], [-0.922, 2.984, 12.757], [-4.088, 2.944, 12.915], [-3.294, 1.614, 15.46], [-0.23, 1.632, 15.455], [-1.768, 4.282, 15.448], [-4.084, 2.95, 18.061], [-2.538, 0.274, 18.075], [-0.998, 2.936, 18.06], [-1.744, 4.222, 20.645], [-0.212, 1.573, 20.759], [-3.327, 1.64, 20.659]]}, "structure_relaxed_in_r2scan": {"lattice_angstrom": [[0.0, 5.327, 0.0], [-4.614, -2.664, 0.0], [2.128, 1.072, 35.927]], "species": ["Au", "Au", "Er", "Er", "Au", "Si", "C", "C", "C", "Si", "Si", "Si", "C", "C", "C", "Si", "Si", "Si", "C", "C", "C", "Si", "Si", "Si", "C", "C", "C", "Si", "Si", "Si", "C", "C", "C", "Si", "Si", "Si", "C", "C", "C", "Si", "Si", "Si", "C", "C", "C", "Si", "Si", "Si", "C", "C", "C", "Si", "Si", "Si", "Au", "Au", "Er", "Au", "Au", "Er", "Er", "Au", "Au", "Er", "Au", "Au"], "cartesian_positions_angstrom": [[-0.045, 1.845, -13.019], [-3.13, 1.844, -12.802], [-1.59, -0.809, -12.602], [-4.608, -0.896, -10.141], [-3.058, 1.767, -10.033], [-1.552, -0.879, -9.75], [-1.538, 4.438, -7.878], [-4.612, -0.891, -7.843], [-3.073, 1.772, -7.855], [-4.6, 0.867, -7.261], [-3.096, -1.78, -7.259], [-1.526, 0.905, -7.256], [-1.541, 0.881, -5.349], [-3.069, -1.779, -5.351], [-4.617, 0.892, -5.352], [-4.613, -0.889, -4.738], [-1.538, 4.438, -4.73], [-3.076, 1.773, -4.733], [-4.614, -0.888, -2.836], [-1.538, 4.44, -2.836], [-3.076, 1.776, -2.836], [-3.076, 0.0, -2.205], [0.0, 0.0, -2.205], [-1.538, 2.664, -2.205], [-3.076, 0.0, -0.312], [0.0, 0.0, -0.312], [-1.538, 2.664, -0.312], [-4.614, -0.888, 0.312], [-1.538, 4.44, 0.312], [-3.076, 1.776, 0.312], [-4.614, -0.888, 2.199], [-1.538, 4.44, 2.199], [-3.076, 1.776, 2.199], [-1.538, 0.888, 2.83], [-3.076, -1.776, 2.83], [-4.614, 0.888, 2.83], [-1.543, 0.889, 4.736], [-3.076, -1.774, 4.737], [-4.616, 0.885, 4.736], [-4.618, -0.894, 5.354], [-1.534, 4.443, 5.354], [-3.084, 1.779, 5.354], [-4.62, -0.895, 7.258], [-1.532, 4.446, 7.256], [-3.088, 1.78, 7.258], [-3.078, -0.004, 7.863], [-1.545, 2.669, 7.864], [-4.616, 2.666, 7.917], [-3.078, -0.01, 9.743], [-1.551, 2.677, 9.748], [-4.616, 2.669, 9.909], [-3.018, 1.727, 10.44], [-0.017, 1.86, 10.447], [-1.576, 4.427, 10.466], [-2.45, 0.325, 12.78], [-0.901, 2.973, 12.79], [-4.093, 2.93, 12.889], [-3.283, 1.623, 15.399], [-0.201, 1.62, 15.399], [-1.752, 4.279, 15.444], [-4.067, 2.947, 17.989], [-2.515, 0.272, 17.99], [-0.996, 2.935, 17.978], [-1.745, 4.234, 20.523], [-0.206, 1.562, 20.648], [-3.337, 1.676, 20.564]]}}], "notes_on_the_results": {"notes": ["the search could add or remove atoms at the chemical potentials given, as if from a reservoir, and the interface energy includes what that gained; had the two crystals been their only source, with pure elements left over, the same cells would give 2.26 J/m², or less if those elements reacted in turn"]}, "run_times": ["structure search with the learned potential PET-MAD, 2 runs (66 to 123 atoms): 393 to 734 s each on 16 vCPUs (AMD EPYC).", "r²SCAN relaxation in our DFT code, 2 runs (66 to 123 atoms): 58 to 126 s each on 16 vCPUs (Intel Xeon).", "r²SCAN single point in our DFT code (123 atoms): 376 s on 16 vCPUs (AMD EPYC).", "r²SCAN single point in our DFT code (66 atoms): 42 s on 16 vCPUs (AMD EPYC)."]}